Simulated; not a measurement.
{"formula": "NiPdIrO6", "space_group": "P-31c", "property": "Mössbauer parameters", "of": {"nucleus": "193Ir"}, "method": {"name": "r²SCAN", "program": "dft", "known_error": "These runs use the DFT code's usual PAW data, as the ground state did."}, "notes": ["The hyperfine field rests on the calculated magnetic order, leaves out its orbital and dipolar parts, which can be as large, and isn't given as a value. It has hardly been tested at this nucleus, and may be several times off.", "Spin–orbit coupling is left out, which can move the gradients at and beside Ir. In our tests it moved some heavy elements' by next to nothing, and Bi's in Bi₂Se₃ by over half.", "The gradients are those of the magnetic state, whose order, uneven filling of the orbitals or slight distortion can give a site a gradient or an asymmetry that the structure's symmetry forbids.", "The gradient at Ir depends on how its open d shell is filled, which spin–orbit coupling, left out here, can change. In our tests on four salts of Fe with nearly degenerate d orbitals, the splittings were mostly 1.6 to 3 times too large.", "The remaining notes are on the crystal's structure and ground state.", "The magnetic orders were compared without spin–orbit coupling, which is strong on Ir, and can change which is lowest.", "r²SCAN+U can choose the wrong magnetic order, or give one to a crystal that really has none."], "caution": "The crystal's structure or ground state is in some doubt; see the notes after the results.", "structure": {"cell": {"a": 5.051, "c": 8.657}, "sites": [["Ni", "2b", 0, 0, 0], ["Pd", "2c", "1/3", "2/3", 0.25], ["Ir", "2d", "2/3", "1/3", 0.25], ["O", "12i", 0.0091, 0.3529, 0.6274]], "relaxed_in": "r²SCAN+U (U = 2.4 eV on Ni)", "starting_structure": "a calculated one from the Alexandria database"}, "values": {"sites": {"Ir": {"isomer_shift_mm_per_s": 0.68, "quadrupole_splitting_mm_per_s": 0.97, "Vzz_1e21_V_per_m2": 6.3, "asymmetry": 0, "Vzz_axis": "along c", "contact_hyperfine_field_T": null}}}, "ground_state": {"method": "r²SCAN+U", "program": "dft", "energy_above_hull_meV_per_atom": 85, "magnetic_order": "ferrimagnetic", "kind_of_order_is_decided_in_this_method": false}, "notes_on_the_results": {"notes": ["The parameters are for atoms at rest. Velocities are for the γ ray of 73 keV. They are calculated without the U, on the structure and in the magnetic order that r²SCAN+U gave. The splitting has the sign of eQVzz, for the ground level's tabulated quadrupole moment Q of +751 mb (Stone, IAEA, INDC(NDS)-0833, 2021).", "At Ir the calculation gives a contact hyperfine field of −83.6 T, counted as positive along the crystal's net spin moment.", "By Löwdin's projections in the DFT code, Ir's d orbitals hold 6.62 electrons, and dxy + dx²−y² − (dxz + dyz)/2 − dz² is −0.01, with z along the axis of Vzz. These counts move charge from anions to cations, so they compare only between sites with like neighbours, and to about 0.03 electron. A positive imbalance makes Vzz more positive, but uneven p orbitals, which aren't counted, often outweigh it.", "The isomer shift is against Ir metal, from the density at the nucleus by a straight line that is fitted to the measured shifts of 7 sites. So few sites make the known error itself unsure, and five of them are complex ions, which we calculated in salts of our own choice.", "The remaining notes are on the crystal's structure and ground state.", "The magnetic order is undecided, since the lowest states are too close to rank with confidence.", "The gap depends on the order: in r²SCAN+U and on the same k-points, another state, with opposed spins and no net moment, has a gap that is 0.23 eV wider.", "The electrons with a U may settle in several states, and this is the lowest that a search found in this cell.", "The crystal has moments on Ir, which has no U, and in our tests on such compounds so narrow a gap in r²SCAN+U was typically a seventh of HSE06's."]}, "run_times": {"this_property": ["r²SCAN single point with electric field gradients (18 atoms, 1,296 k-points, spin-polarised): 2.1 min on 16 vCPUs (Intel Xeon).", "r²SCAN single point with electric field gradients on a coarser k-mesh as a check (18 atoms, 600 k-points, spin-polarised): 1.9 min on 4 vCPUs (Intel Xeon).", "r²SCAN single point (18 atoms, 75 k-points, spin-polarised): 20 s on 4 vCPUs (Intel Xeon).", "r²SCAN single point, 3 runs (18 atoms, spin-polarised): from 16 s (320 k-points) to 28 s (600 k-points) on 16 vCPUs (AMD EPYC), summing to 70 s.", "Together these used 61 vCPU-minutes."]}}